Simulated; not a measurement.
{"series": "Steps on fcc Co(111)", "what_changes": "the step's direction", "about": "These values are gathered from the members' own records, and the series may have further members that aren't given here. A pair of members is compared in the methods that have both. The methods disagree on it if two put it in opposite orders, each by more than any stated margin, and it's otherwise too close to tell if one is within that margin. Signs are counted likewise. A percentage is null where the mean size is within the margin. Agreement between methods doesn't show that they're right.", "quantities": [{"quantity": "the step's energy with the widest terraces calculated, in meV/Å", "methods_and_checks": ["Single points in VASP on PBEsol's structures, each stretched to the method's own bulk lattice, at 0 K and with no reconstruction. The slabs are about 18 Å thick, with 0.3 eV of smearing. The method missed our check against eight measured ratios of step energies, with a median error of 14% in r²SCAN+rVV10. For cobalt, r²SCAN+rVV10 may be unreliable. Unlike PBEsol, RPBE and the LDA, it puts the fcc crystal below the hcp one in our runs, and its energies of steps on fcc Co(100) are 53 to 71% above PBEsol's."], "members": [{"member": "the A step (close-packed, with a square microfacet)", "r²SCAN+rVV10": 171.7, "PBEsol": 216.0, "RPBE": 169.2, "LDA": 232.9}, {"member": "the B step (close-packed, with a triangular microfacet)", "r²SCAN+rVV10": 178.1, "PBEsol": 191.1, "RPBE": 149.9, "LDA": 205.2}, {"member": "the open step along [11-2]", "r²SCAN+rVV10": 188.8, "PBEsol": 225.6, "RPBE": 176.6, "LDA": 243.8}], "agreement": {"margin": 3.0, "all methods": {"on_each_member's_sign": {"agree": 3, "disagree": 0}, "on_each_pair's_order": {"agree": 2, "disagree": 1}}, "PBEsol against r²SCAN+rVV10": {"on_each_member's_sign": {"agree": 3, "disagree": 0}, "on_each_pair's_order": {"agree": 2, "disagree": 1}, "mean_difference": 31.4, "mean_absolute_difference_as_percent_of_the_mean_size": 17.5, "mean_absolute_difference_in_changes_between_members_as_percent_of_their_mean_size": 183.0}, "RPBE against r²SCAN+rVV10": {"on_each_member's_sign": {"agree": 3, "disagree": 0}, "on_each_pair's_order": {"agree": 2, "disagree": 1}, "mean_difference": -14.3, "mean_absolute_difference_as_percent_of_the_mean_size": 8.0, "mean_absolute_difference_in_changes_between_members_as_percent_of_their_mean_size": 150.3}, "LDA against r²SCAN+rVV10": {"on_each_member's_sign": {"agree": 3, "disagree": 0}, "on_each_pair's_order": {"agree": 2, "disagree": 1}, "mean_difference": 47.8, "mean_absolute_difference_as_percent_of_the_mean_size": 26.6, "mean_absolute_difference_in_changes_between_members_as_percent_of_their_mean_size": 199.4}}}]}